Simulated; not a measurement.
{"formula": "Ca4Al6O12(SO4)", "space_group": "I-4", "property": "phonon spectrum", "method": {"name": "harmonic phonons by finite displacements in r²SCAN", "program": "Our DFT code for the forces and phonopy 4.13 for the interpolation, with our own scripts for the force constants and sums", "known_error": "In our tests of r²SCAN, 11 of 136 crystals with a measured structure had an imaginary mode, and in 7 crystals whose lowest mode was at 20i to 73i cm⁻¹, VASP's lay within 9 cm⁻¹ of it."}, "notes": ["The force constants are from frozen waves at 4 distinct wavevectors, on a superlattice that is at least 16 Å across.", "The LO–TO splitting is from Born charges and ε∞ found by perturbation theory in our DFT code with r²SCAN.", "The optical frequencies at Γ are without the shift of the longitudinal modes.", "The zone's boundary is listed only where a wave doubles the cell.", "The dispersion's lines are in the reciprocal axes of the conventional cell, and run from Γ up to the wave that doubles the primitive cell. A point with * is interpolated, which is least sure for the lowest branches, and can make a real mode imaginary. At ζ = 0 the longitudinal modes have their shift for that direction.", "A negative frequency is an imaginary one.", "Wavevectors q are in the reciprocal axes of the conventional cell.", "The remaining notes are on the crystal's structure and ground state.", "The gap in r²SCAN is typically 20 to 30% too narrow, by our tests."], "caution": "Some of these results are doubtful; see the notes after them.", "values": {"has_imaginary_modes": true, "most_imaginary_frequency_cm-1": -29, "most_imaginary_at": "q = (1/2, 1/2, 0)", "highest_frequency_cm-1": 1152, "optical_frequencies_at_gamma_cm-1": [40, 40, 68, 68, 76, 87, 95, 95, 101, 116, 138, 138, 182, 184, 189, 191, 193, 193, 211, 211, 226, 226, 237, 246, 246, 246, 279, 283, 288, 288, 302, 303, 303, 324, 394, 394, 394, 398, 401, 401, 416, 422, 422, 425, 451, 462, 463, 472, 505, 515, 524, 524, 534, 601, 624, 624, 638, 638, 638, 686, 690, 690, 816, 849, 849, 857, 882, 886, 886, 900, 921, 950, 950, 950, 1005, 1118, 1123, 1123], "highest_longitudinal_frequency_at_gamma_cm-1": 1152, "frequencies_at_zone_boundary_cm-1": {"q = (1/2, 1/2, 0)": [-29, 38, 51, 57, 58, 75, 76, 89, 103, 108, 121, 131, 137, 152, 158, 160, 186, 190, 192, 194, 205, 207, 218, 220, 226, 233, 248, 263, 269, 274, 281, 282, 286, 301, 324, 326, 335, 339, 353, 376, 379, 391, 393, 420, 425, 433, 437, 459, 465, 472, 478, 480, 500, 562, 578, 593, 600, 610, 614, 625, 628, 637, 666, 694, 709, 828, 838, 864, 874, 878, 887, 890, 920, 937, 939, 953, 962, 1005, 1120, 1123, 1149], "q = (1/2, 0, 1/2)": [-23, 45, 52, 54, 60, 65, 74, 93, 103, 111, 115, 138, 144, 154, 156, 165, 176, 181, 189, 197, 202, 211, 215, 221, 226, 233, 254, 260, 274, 277, 279, 282, 288, 304, 321, 328, 329, 338, 354, 373, 384, 392, 394, 416, 426, 429, 439, 463, 465, 474, 476, 479, 500, 559, 577, 596, 602, 609, 619, 625, 627, 632, 664, 695, 709, 826, 848, 849, 875, 884, 888, 895, 908, 944, 946, 953, 954, 1005, 1120, 1126, 1147], "q = (0, 0, 1)": [-6, -6, 50, 56, 56, 75, 107, 113, 113, 128, 145, 145, 145, 164, 165, 165, 173, 177, 199, 199, 199, 217, 217, 237, 243, 243, 262, 267, 268, 276, 276, 279, 290, 290, 298, 338, 344, 347, 355, 355, 372, 373, 373, 381, 426, 430, 431, 431, 462, 463, 471, 500, 583, 583, 587, 589, 604, 609, 609, 616, 630, 630, 677, 680, 680, 847, 847, 849, 878, 887, 889, 889, 907, 925, 954, 957, 957, 1005, 1131, 1131, 1135]}, "dispersion_cm-1": {"(ζ, 0, 0)": {"ζ = 0": [0, 0, 0, 40, 41, 68, 72, 76, 87, 95, 97, 101, 116, 138, 147, 182, 184, 189, 191, 193, 194, 211, 211, 226, 227, 237, 246, 246, 268, 279, 283, 288, 289, 302, 303, 304, 324, 394, 394, 398, 401, 401, 416, 419, 422, 425, 450, 451, 462, 463, 472, 505, 515, 524, 525, 534, 601, 624, 628, 638, 638, 650, 686, 690, 697, 816, 849, 857, 873, 882, 886, 900, 921, 928, 950, 950, 953, 1005, 1118, 1123, 1152], "ζ = 1/2*": [34, 40, 51, 57, 61, 75, 84, 88, 94, 117, 122, 129, 139, 146, 149, 158, 178, 182, 191, 194, 200, 212, 220, 227, 233, 235, 247, 258, 262, 272, 279, 286, 300, 305, 313, 316, 336, 353, 356, 383, 394, 395, 402, 407, 424, 426, 429, 438, 461, 465, 471, 487, 546, 557, 560, 582, 600, 616, 622, 627, 628, 637, 685, 687, 691, 826, 848, 858, 874, 884, 888, 893, 909, 936, 949, 953, 956, 1005, 1123, 1127, 1144], "ζ = 1": [-6, -6, 50, 56, 56, 75, 107, 113, 113, 128, 145, 145, 145, 164, 165, 165, 173, 177, 199, 199, 199, 217, 217, 237, 243, 243, 262, 267, 268, 276, 276, 279, 290, 290, 298, 338, 344, 347, 355, 355, 372, 373, 373, 381, 426, 430, 431, 431, 462, 463, 471, 500, 583, 583, 587, 589, 604, 609, 609, 616, 630, 630, 677, 680, 680, 847, 847, 849, 878, 887, 889, 889, 907, 925, 954, 957, 957, 1005, 1131, 1131, 1135]}, "(ζ, ζ, 0)": {"ζ = 0": [0, 0, 0, 40, 41, 68, 72, 76, 87, 95, 97, 101, 116, 138, 147, 182, 184, 189, 191, 193, 194, 211, 211, 226, 227, 237, 246, 246, 268, 279, 283, 288, 289, 302, 303, 304, 324, 394, 394, 398, 401, 401, 416, 419, 422, 425, 450, 451, 462, 463, 472, 505, 515, 524, 525, 534, 601, 624, 628, 638, 638, 650, 686, 690, 697, 816, 849, 857, 873, 882, 886, 900, 921, 928, 950, 950, 953, 1005, 1118, 1123, 1152], "ζ = 1/4*": [31, 35, 41, 50, 60, 65, 72, 88, 92, 99, 110, 120, 130, 135, 149, 164, 175, 184, 193, 196, 200, 213, 225, 228, 230, 234, 240, 257, 260, 273, 283, 288, 294, 297, 310, 316, 330, 361, 375, 389, 392, 401, 405, 419, 425, 430, 439, 458, 466, 468, 475, 484, 503, 546, 553, 565, 601, 622, 625, 629, 634, 642, 678, 691, 704, 821, 845, 861, 875, 881, 884, 896, 924, 927, 947, 951, 959, 1005, 1119, 1123, 1150], "ζ = 1/2": [-29, 38, 51, 57, 58, 75, 76, 89, 103, 108, 121, 131, 137, 152, 158, 160, 186, 190, 192, 194, 205, 207, 218, 220, 226, 233, 248, 263, 269, 274, 281, 282, 286, 301, 324, 326, 335, 339, 353, 376, 379, 391, 393, 420, 425, 433, 437, 459, 465, 472, 478, 480, 500, 562, 578, 593, 600, 610, 614, 625, 628, 637, 666, 694, 709, 828, 838, 864, 874, 878, 887, 890, 920, 937, 939, 953, 962, 1005, 1120, 1123, 1149]}, "(0, 0, ζ)": {"ζ = 0": [0, 0, 0, 40, 40, 68, 68, 76, 95, 95, 101, 104, 119, 138, 138, 182, 184, 189, 193, 193, 194, 211, 213, 226, 226, 246, 246, 246, 258, 282, 283, 288, 288, 302, 303, 303, 325, 394, 394, 398, 401, 401, 415, 422, 422, 425, 443, 451, 462, 464, 476, 505, 515, 524, 524, 534, 603, 624, 624, 638, 638, 650, 690, 690, 694, 820, 849, 849, 882, 886, 886, 898, 900, 945, 950, 950, 950, 1005, 1123, 1123, 1148], "ζ = 1/2*": [41, 41, 51, 56, 56, 77, 96, 96, 106, 106, 110, 120, 143, 148, 148, 161, 176, 183, 193, 196, 196, 204, 226, 226, 239, 239, 239, 254, 264, 279, 279, 283, 302, 314, 315, 315, 334, 353, 353, 378, 394, 395, 395, 413, 426, 428, 428, 435, 459, 468, 473, 489, 545, 556, 556, 585, 601, 618, 618, 629, 629, 633, 687, 687, 687, 831, 849, 849, 883, 887, 887, 889, 901, 941, 951, 954, 954, 1005, 1127, 1127, 1142], "ζ = 1": [-6, -6, 50, 56, 56, 75, 107, 113, 113, 128, 145, 145, 145, 164, 165, 165, 173, 177, 199, 199, 199, 217, 217, 237, 243, 243, 262, 267, 268, 276, 276, 279, 290, 290, 298, 338, 344, 347, 355, 355, 372, 373, 373, 381, 426, 430, 431, 431, 462, 463, 471, 500, 583, 583, 587, 589, 604, 609, 609, 616, 630, 630, 677, 680, 680, 847, 847, 849, 878, 887, 889, 889, 907, 925, 954, 957, 957, 1005, 1131, 1131, 1135]}}, "density_of_states": {"bin_width_cm-1": 100, "percent_of_modes": [9, 15, 16, 12, 12, 5, 10, 1, 9, 6, 1, 4], "percent_imaginary": 0.6}, "mean_frequency_cm-1": null, "zero_point_energy_meV_per_atom": null, "vibrational_entropy_J_per_K_mol_atoms": null, "isochoric_heat_capacity_J_per_K_mol_atoms": null}, "structure": {"cell": {"a": 9.232, "c": 9.31}, "sites": [["Ca", "8g", 0.2032, 0.2689, 0.0317], ["Al", "2a", 0, 0, 0], ["Al", "2b", 0, 0, 0.5], ["Al", "8g", 0.0131, 0.2489, 0.7458], ["S", "2c", 0, 0.5, 0.25], ["O", "8g", 0.0156, 0.3697, 0.1585], ["O", "8g", 0.0283, 0.841, 0.9057], ["O", "8g", 0.0701, 0.1474, 0.5978], ["O", "8g", 0.1477, 0.663, 0.7008]], "relaxed_in": "r²SCAN", "starting_structure": "a calculated one from the Alexandria database"}, "ground_state": {"method": "r²SCAN", "program": "our DFT code", "energy_above_hull_meV_per_atom": 18, "magnetic_order": "none"}, "notes_on_the_results": {"notes": ["There are imaginary modes at 3 of the 4 wavevectors that were calculated. The lowest calculated mode is 29i cm⁻¹ at q = (1/2, 1/2, 0). It has 48% of its kinetic energy on O and 38% on Ca. O moves furthest. So the crystal would distort at 0 K, unless zero-point motion prevents it. Heat can make such a structure stable, which harmonic phonons can't show.", "The sums over the modes don't count as values, since they need every mode to be real. With every imaginary mode, which is 0.6% of all, taken as a real one of the same size, the sums over the zone give a mean frequency of 448 cm⁻¹, a zero-point energy of 83.3 meV per atom, and at 298 K an entropy of 18.5 and a heat capacity of 17.0 J/(K·mol of atoms). The lowest gap in the spectrum runs from 650 to 661 cm⁻¹.", "The remaining notes are on the crystal's structure and ground state.", "Another structure of this formula, one from the Materials Project in space group Aem2, lies 8 meV per atom below the crystal."]}, "run_times": {"this_property": ["Our DFT code, r²SCAN single point (27 atoms, 32 k-points): 23 s on 4 vCPUs (AMD EPYC).", "Our DFT code, r²SCAN single point, 185 runs: from 6 s (27 atoms, 32 k-points) to 25 s (54 atoms, 16 k-points) on 16 vCPUs, summing to 51 min.", "Our DFT code, r²SCAN DFPT permittivity and Born charges with their ground state (27 atoms, 3×3×3 k-mesh, further k-points of its own for the field's response): 15 s on 16 vCPUs (AMD EPYC).", "phonopy, phonon spectrum and thermal properties from given force constants (27 atoms): 6 s on 4 vCPUs (AMD EPYC).", "phonopy, phonon density of states from given force constants (27 atoms): 3 s on 4 vCPUs (AMD EPYC).", "phonopy, phonon dispersion from given force constants (27 atoms): 2 s on 4 vCPUs (AMD EPYC).", "Together these used 14 vCPU-hours."]}}